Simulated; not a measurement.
{"formula": "Cs6O(AsO4)Br", "space_group": "F-43m", "property": "relaxed structure and formation energy", "method": {"name": "r²SCAN+rVV10", "program": "dft"}, "notes": ["A learned potential took the relaxation's first steps, and DFT finished it. No distortion of lower symmetry was looked for, except any that an order of spins or orbitals brings, so the crystal may be unstable against one.", "The hull is built from a list of measured and predicted phases of these elements, in the same method. Most of those were relaxed by a learned potential and then loosely by DFT, which in a few left the potential's cell as it was.", "A label such as O1 counts that element's sites, in the structure's order.", "Our list of phases has no other structure of this formula, so none was compared.", "The gap in r²SCAN+rVV10 is typically 20 to 30% too narrow, by our tests."], "structure": {"cell": {"a": 11.579}, "sites": [["Cs", "24f", 0.2415, 0, 0], ["As", "4c", 0.25, 0.25, 0.25], ["O", "4a", 0, 0, 0], ["O", "16e", 0.3347, 0.3347, 0.3347], ["Br", "4d", 0.75, 0.75, 0.75]], "relaxed_in": "r²SCAN+rVV10", "before_relaxation": {"source": "a calculated one, made by putting other elements into a structure from the Materials Project or the Crystallography Open Database and relaxing it with the learned potential PET-OMat", "space_group": "F-43m", "cell": {"a": 11.889}, "sites": [["Cs", "24f", 0.24, 0, 0], ["As", "4c", 0.25, 0.25, 0.25], ["O", "4a", 0, 0, 0], ["O", "16e", 0.3345, 0.3345, 0.3345], ["Br", "4d", 0.75, 0.75, 0.75]]}}, "values": {"formation_energy_eV_per_atom": -1.736, "energy_above_hull_meV_per_atom": 54, "cohesive_energy_eV_per_atom": 3.54, "band_gap_eV": 2.3, "gap_is_direct": false, "least_direct_gap_eV": 2.43, "density_g_per_cm3": 4.42, "volume_Å3_per_atom": 29.86, "magnetic_order": "none", "dimensions_of_bonding": 3, "is_polar": false, "nearest_neighbours_Å": {"As–O": 1.7, "Cs–O": 2.8, "Cs–Br": 4.1}, "neighbours": {"Cs": "3 O (1 at 2.80 and 2 at 2.91 Å), 4 Cs at 3.95 Å and 2 Br at 4.10 Å", "As": "4 O at 1.70 Å [AsO₄ tetrahedron]", "O1": "6 Cs at 2.80 Å", "O2": "1 As at 1.70 Å and 3 Cs at 2.91 Å", "Br": "12 Cs at 4.10 Å"}, "shortest_distances_of_other_pairs_Å": {"Cs–As": 4.1}, "lowest_mixture_of_other_formulas": [{"formula": "Cs3AsO4", "space_group": "Pnma", "share_of_atoms": 0.615, "formation_energy_eV_per_atom": -1.923, "structure_is_from": "the Materials Project"}, {"formula": "Cs3OBr", "space_group": "P6_3/mmc", "share_of_atoms": 0.385, "formation_energy_eV_per_atom": -1.576, "structure_is_from": "the Materials Project"}], "energy_above_that_mixture_meV_per_atom": 54}, "notes_on_the_results": {"notes": ["The formation energy is relative to bcc Cs, grey As, O₂ molecules and solid Br₂.", "No moments survive from a start with parallel spins.", "The band gap is indirect, from L to Γ. The least direct gap lies at Γ."], "on_the_method": {"known_error": "On compounds with a large volume per atom in our tests, it missed measured formation enthalpies by 0.06 eV per atom and volumes by 1.7% on average. Its competing phases and elements may have used any of our builds. Put on one zero, their energies agreed within 0.13 meV per atom in nine of ten, but about one magnetic run in fifty ended in another state."}}, "run_times": {"relaxation_and_ground_state": ["The learned potential PET-MAD, first guess at the structure, which DFT may not use (13 atoms): 12 s on 4 vCPUs (AMD EPYC).", "r²SCAN+rVV10 single point (13 atoms, 3×3×3 k-mesh, spin-polarised): 13 s on 4 vCPUs (Intel Xeon).", "r²SCAN+rVV10 relaxation (13 atoms, 3×3×3 k-mesh, 5 steps): 17 s on 4 vCPUs (Intel Xeon).", "r²SCAN+rVV10 relaxation (13 atoms, 5×5×5 k-mesh, 2 steps): 8 s on 16 vCPUs (Intel Xeon).", "r²SCAN+rVV10 single point with band energies, 2 runs (13 atoms, 3×3×3 k-mesh): 13 s (bands at 13 k-points) and 17 s (bands at 22 k-points) on 4 vCPUs (Intel Xeon).", "Together these used 6.9 vCPU-minutes."]}}